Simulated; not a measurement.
{"formula": "YNiGe3", "space_group": "Cmmm", "property": "optical response and colour of a metal", "method": {"name": "r²SCAN", "program": "dft", "known_error": "In our tests on 21 metals, its reflectance near 633 nm missed the measured one by 4 percentage points in the median, but by 19 to 28 in copper, TiN and AuAl₂, and in an earlier test by 38 in VN."}, "notes": ["The spectrum is that of independent particles, without local fields or spin–orbit coupling. The free electrons' damping isn't calculated, but taken as 0.1 eV. The transitions between bands are smeared by 0.1 eV, and their lifetimes, which would smooth peaks and dips, are left out.", "A reflectance is a flat surface's at normal incidence, and the colour is that of its mirror reflection in daylight. They and ε are means over polarisations. The film is free-standing and has that mean ε, and the sunlight is AM1.5G. The sphere is far smaller than the wavelength, and a value for a range is a mean over photon energy.", "The lowest plasmon is taken as the first energy at which ε₁ rises through zero with an ε₂ under 2, or under 5 if that zero is sharp. The strongest peak of energy loss can lie far higher. Over 8 eV ε₁ often grazes zero, so the plasmon can be many eV wide, and another zero could have counted. Its energy hasn't been tested against measurement."], "structure": {"cell": {"a": 4.073, "b": 21.48, "c": 4.082}, "sites": [["Y", "4i", 0, 0.1685, 0], ["Ni", "4j", 0, 0.39, 0.5], ["Ge", "4i", 0, 0.4428, 0], ["Ge", "4j", 0, 0.0574, 0.5], ["Ge", "4j", 0, 0.2837, 0.5]], "relaxed_in": "r²SCAN", "starting_structure": "a calculated one from the Materials Project"}, "values": {"unscreened_plasma_energy_of_free_electrons_eV": 4.15, "least_unscreened_plasma_energy_over_polarisations_eV": 2.5, "polarisation_of_plasmon_and_onset": "along a", "lowest_plasmon_eV": 16.58, "interband_onset_eV": null, "reflectance_percent": {"450 nm": 50, "550 nm": 54, "633 nm": 56, "650 nm": 57}, "permittivity_at_633_nm": {"ε1": 1.8, "ε2": 22}, "interband_ε2": {"0.5 eV": 32, "0.75 eV": 27, "1 eV": 22, "1.25 eV": 27, "1.5 eV": 25, "2 eV": 21, "3 eV": 15, "5 eV": 11}, "colour_CIELAB": {"L*": 79, "a*": -1, "b*": 4, "C*": 4}, "sunlight_absorbed_by_an_opaque_piece_percent": 44, "daylight_through_a_10_nm_film_percent": 22, "width_of_hyperbolic_range_eV": 0.0, "absorption_of_a_small_sphere_in_water_um2_per_um3": {"400 to 700 nm": 14, "700 to 1350 nm": 4.3}, "mean_interband_ε2_from_800_to_2500_nm": 26}, "ground_state": {"method": "r²SCAN", "program": "dft", "energy_above_hull_meV_per_atom": 0, "magnetic_order": "none"}, "notes_on_the_results": {"notes": ["The free electrons' plasma energy is 4.15 eV (4.9 along a, 2.5 along b and 4.6 along c). The plasmon is given for light polarised along a, where the crystal conducts best. That polarisation's ε₁ first rises through zero at 1.02 eV, but with an ε₂ of 27 that is too damped to count as a plasmon. The lowest zero that is sharp, or has little loss, is the plasmon at 16.58 eV.", "For light polarised along a, the ε₂ of the transitions between bands is already over 1 at 0.3 eV, the lowest energy that is looked at, so no onset is given. A clear window, in which it stays under 1 just above the plasmon, is looked for only where the plasmon lies under 5 eV.", "At 633 nm, by axis, ε is −3.5 + 21i along a, 14 + 23i along b and −4.9 + 23i along c. Depending on the polarisation, it reflects 58% along a, 51% along b and 60% along c, a contrast of 9 points.", "The absorption of a small sphere of it in water has no strong, clear peak between 0.5 and 5 eV, but rises to 50 μm² per μm³ by 5 eV. The sphere's plasmon needs ε₁ near −3.5 and a small ε₂.", "From 1.28 eV to 3.06 eV, ε₁ is negative for one polarisation and positive for another, and that is the widest of several such stretches. But to count as hyperbolic it has to be larger in size than ε₂ in both, and no such range is 0.05 eV wide. Within that stretch it comes nearest at 2.39 eV, where ε is −0.75 + 17i along a, 7.5 + 25i along b and −4.8 + 16i along c."]}, "run_times": {"this_property": ["r²SCAN single point with independent-particle optics (10 atoms, 432 k-points, 73 empty bands): 24 min on 4 vCPUs (AMD EPYC)."]}}